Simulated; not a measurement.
{"material": "amorphous SiO₂/largely crystalline HfO₂ with an oxide layer of 75% Sn and 25% Mo", "family": "dipole layers between amorphous silica and largely crystalline hafnia", "design": {"dopant": "Sn", "codopant": "Mo", "share": 25}, "added_cations_1e14_per_cm2": {"Mo": 1.81, "Sn": 5.44}, "method": "Learned potentials made this structure. NEP89 quenched the two films, and PET-MAD relaxed them, and then, with every mass set to 25 u, melted the middle of the stack at 5000 K, held it at 3200 K for 4.5 ps, cooled it to 1400 K in 9 ps and then to 100 K, and relaxed it. r²SCAN at 500 eV (PAW, Γ point, dipole correction) then relaxed it for up to 12 steps, towards 0.12 eV/Å. Atoms tagged 0 stayed where the potentials put them, and those tagged 2 moved as one body. The undoped stacks' and crystalline oxides' values were calculated beforehand in the DFT code, with the same PAW files. A threshold shift is the vacuum step of a blank, which is the same stack with a layer of HfO₂, less this stack's.", "check_against_measurements": "This method missed its check: for six elements, differences between mean shifts were 0.32 V off, where 0.25 was allowed and predicting no change gives 0.44. That supports a large change's direction, and not its size. The other quantities are unchecked. No measured shift was compared for Mo. No measured shift was compared for Sn.", "limits": "There is no silicon channel, gate metal or fixed charge, and the layer was put at the interface by hand. The potentials have no explicit long-range electrostatics. PET-MAD's energies favour large dipoles more than r²SCAN's do, so it probably exaggerates differences between layers. The slab's free faces can set its gap. The melt's height is fixed by an assumed volume for each oxide, which the added thickness mostly repeats.", "note": "This is one small glass. Its step scatters from glass to glass by 0.6 to 1.2 V, depending on the layer, so only the mean of many is a prediction. A state's shares are as the DFT code divides it among the atoms, and another division would give other shares.", "zero_of_the_shifts": "The blank only adds HfO₂ to HfO₂, which should shift nothing, yet its vacuum step lies 0.26 ± 0.05 V from that of the stack with no layer, for an unknown cause. So the zero of these shifts is unsure by about that much, and those from the blank were mostly more negative than the measured ones. This layer's mean shift is negative from the blank and positive from the stack with no layer, so the calculation doesn't show which way it moves a threshold.", "threshold_shift_of_all_cells_V": {"mean": -0.128, "standard_error": 0.074, "cells": 120, "mean_from_the_stack_with_no_layer": 0.146}, "r2SCAN": {"vacuum_step_hafnia_less_silica_eV": -1.214, "slab_gap_eV": 2.21, "highest_filled_state_shares": {"O": 0.95, "Si": 0.0, "Hf": 0.05, "Sn": 0.0, "Mo": 0.0}, "lowest_empty_state_shares": {"O": 0.4, "Si": 0.01, "Hf": 0.01, "Sn": 0.03, "Mo": 0.55}, "threshold_shift_V": -0.413, "largest_force_left_eV_per_angstrom": 0.094, "dopants": {"Mo": {"effective_coordination_number": 4.28, "oxygen_bond_angstrom": 1.801, "share_of_its_oxygens_on_Si": 0.11, "share_of_its_oxygens_on_Hf": 0.44}, "Sn": {"effective_coordination_number": 4.73, "oxygen_bond_angstrom": 2.007, "share_of_its_oxygens_on_Si": 0.13, "share_of_its_oxygens_on_Hf": 0.52}}, "Si_O_Si_bridges": 46, "oxygens_on_one_Si": 4, "O_O_bonds": 0}, "structure_from_the_learned_potentials": {"cell_angstrom": [10.5, 10.5, 30.0], "elements": "O O O Si O Si Si Si O O O O O O Si O Si Si O O O O O O Si O Si O O Si Si Si O Si O O O Si Si O O O O O O O O Si O O O Si O Si O O O O O O Si O Si O Si O Si O Si O Si O O O O O O O Hf O O O O O O Hf Hf Hf O Hf O Hf O O Hf O O O O O O O O O O Hf O O Hf O O O O Hf O Hf Hf O O O O Hf O Hf O O Hf O O O Hf Hf O O Hf Hf Hf Hf O Hf Hf O O Hf O O Sn O O Sn O O O Sn O O O Sn O O O Sn O Sn O O O O Mo Mo", "tags": "10100011111111100111100011000101010111110011101110101110000000100111000011211211212212221111122212121121122211221111222221211221111121222221222111111111111111111111111111", "positions_angstrom": [[5.426, 7.729, 11.506], [4.009, 0.845, 5.863], [1.757, 0.229, 12.634], [4.506, 9.771, 5.978], [3.148, 3.468, 6.33], [2.521, 4.906, 6.927], [3.391, 4.926, 9.864], [8.771, 3.021, 9.302], [3.598, 2.058, 12.762], [10.05, 5.97, 10.752], [7.729, 2.119, 12.131], [9.749, 9.943, 12.238], [2.104, 5.634, 10.473], [8.686, 7.389, 12.436], [4.267, 3.501, 13.012], [4.399, 2.02, 8.223], [7.486, 9.611, 6.169], [4.069, 1.963, 9.802], [3.365, 4.806, 12.928], [3.097, 0.823, 10.43], [7.168, 9.558, 12.055], [7.993, 0.663, 6.028], [10.472, 0.589, 6.413], [8.596, 8.468, 5.755], [5.656, 9.336, 11.486], [7.335, 6.036, 10.712], [9.773, 7.464, 6.311], [3.448, 8.718, 5.267], [9.188, 4.302, 8.44], [3.208, 0.64, 12.054], [3.411, 1.947, 6.926], [8.693, 5.948, 11.628], [0.634, 7.739, 5.422], [9.182, 2.872, 12.102], [2.069, 1.305, 7.584], [0.046, 10.347, 14.633], [1.311, 7.122, 12.484], [8.629, 8.895, 11.752], [1.003, 6.677, 10.975], [7.292, 3.338, 9.906], [2.666, 6.396, 6.219], [0.243, 10.16, 8.808], [8.933, 8.708, 10.143], [3.358, 3.356, 10.22], [0.773, 4.685, 14.091], [9.349, 5.873, 6.238], [5.709, 9.789, 9.922], [0.208, 0.389, 13.132], [1.009, 8.018, 10.072], [8.902, 1.745, 8.306], [5.46, 1.747, 10.603], [9.834, 4.478, 6.952], [4.808, 5.464, 10.373], [6.537, 2.753, 11.23], [9.752, 2.82, 10.579], [1.863, 9.152, 7.107], [10.144, 7.732, 7.888], [6.03, 9.548, 5.396], [9.42, 3.087, 6.147], [0.948, 4.583, 7.101], [9.185, 1.55, 6.706], [3.348, 5.159, 8.284], [5.862, 6.658, 10.363], [7.209, 9.273, 7.732], [2.166, 7.961, 5.993], [5.675, 3.699, 12.23], [10.29, 8.658, 9.228], [8.818, 4.482, 12.45], [1.078, 0.036, 7.468], [4.611, 9.432, 7.576], [5.838, 8.989, 8.53], [5.655, 7.423, 8.919], [6.5, 4.187, 16.628], [0.18, 6.289, 19.159], [1.68, 4.309, 24.681], [0.591, 2.723, 19.156], [8.164, 7.782, 20.395], [4.118, 0.8, 24.731], [10.026, 0.861, 19.183], [6.21, 2.716, 18.936], [1.715, 2.562, 22.724], [7.872, 8.01, 17.133], [1.678, 0.809, 24.677], [6.931, 7.803, 24.682], [0.935, 0.82, 20.916], [5.556, 4.303, 23.208], [0.308, 4.305, 23.205], [8.224, 6.052, 24.305], [0.492, 4.405, 21.022], [7.298, 2.456, 20.633], [3.835, 7.467, 14.044], [1.743, 6.14, 20.616], [3.031, 4.511, 20.695], [4.121, 4.302, 24.732], [5.556, 0.801, 23.209], [9.369, 0.805, 24.733], [0.342, 0.508, 17.415], [1.717, 9.553, 22.723], [3.92, 7.756, 17.118], [9.372, 4.304, 24.731], [0.023, 9.394, 19.517], [0.564, 7.736, 21.198], [9.688, 2.556, 22.915], [8.702, 2.55, 18.736], [8.625, 5.792, 15.434], [8.222, 9.552, 24.307], [9.692, 9.557, 22.918], [4.439, 2.552, 22.918], [7.039, 9.676, 20.556], [3.559, 2.218, 19.769], [6.966, 6.054, 22.722], [9.69, 6.054, 22.912], [2.961, 9.367, 19.113], [4.574, 3.898, 19.506], [5.741, 7.848, 21.024], [9.826, 4.373, 19.267], [8.221, 2.554, 24.308], [4.441, 9.551, 22.915], [6.967, 9.548, 22.724], [6.931, 4.306, 24.678], [1.68, 7.802, 24.675], [9.318, 7.958, 18.768], [1.717, 6.05, 22.719], [7.31, 6.102, 16.751], [6.618, 0.951, 16.46], [4.441, 6.051, 22.915], [0.305, 0.807, 23.208], [5.786, 9.236, 18.875], [5.449, 6.188, 15.791], [5.824, 4.229, 21.092], [1.716, 9.336, 20.615], [1.922, 2.708, 20.639], [9.372, 7.802, 24.728], [8.503, 0.823, 20.744], [0.308, 7.803, 23.203], [5.559, 7.801, 23.208], [2.972, 6.051, 24.304], [2.971, 2.553, 24.306], [4.121, 7.801, 24.732], [6.994, 6.041, 20.494], [2.972, 9.55, 24.306], [6.964, 2.552, 22.725], [6.928, 0.802, 24.678], [4.257, 7.834, 19.335], [5.949, 0.807, 21.08], [3.074, 7.655, 20.95], [7.421, 2.539, 17.201], [0.286, 4.76, 17.144], [0.244, 8.088, 17.254], [2.178, 6.098, 13.891], [10.195, 1.977, 13.018], [4.712, 3.396, 14.647], [8.863, 2.758, 15.82], [6.808, 9.695, 17.23], [2.89, 9.869, 15.588], [4.443, 10.07, 12.303], [5.511, 5.977, 19.094], [1.451, 6.412, 17.213], [5.688, 9.083, 15.571], [8.316, 4.335, 20.64], [1.724, 7.423, 15.447], [9.917, 4.306, 15.378], [2.726, 6.311, 18.73], [0.95, 9.633, 16.184], [8.266, 9.995, 18.659], [4.09, 3.798, 17.483], [2.949, 5.252, 15.761], [8.24, 5.779, 18.533], [4.6, 4.578, 16.0], [4.018, 8.447, 15.513]]}, "structure_after_r2SCAN": {"cell_angstrom": [10.5, 10.5, 30.0], "elements": "O O O Si O Si Si Si O O O O O O Si O Si Si O O O O O O Si O Si O O Si Si Si O Si O O O Si Si O O O O O O O O Si O O O Si O Si O O O O O O Si O Si O Si O Si O Si O Si O O O O O O O Hf O O O O O O Hf Hf Hf O Hf O Hf O O Hf O O O O O O O O O O Hf O O Hf O O O O Hf O Hf Hf O O O O Hf O Hf O O Hf O O O Hf Hf O O Hf Hf Hf Hf O Hf Hf O O Hf O O Sn O O Sn O O O Sn O O O Sn O O O Sn O Sn O O O O Mo Mo", "tags": "10100011111111100111100011000101010111110011101110101110000000100111000011211211212212221111122212121121122211221111222221211221111121222221222111111111111111111111111111", "positions_angstrom": [[5.465, 7.718, 11.504], [4.009, 0.845, 5.863], [1.822, 0.267, 12.677], [4.506, 9.771, 5.978], [3.148, 3.468, 6.33], [2.521, 4.906, 6.927], [3.45, 4.941, 9.864], [8.791, 3.019, 9.306], [3.695, 2.071, 12.838], [10.148, 5.98, 10.819], [7.78, 2.121, 12.14], [9.802, 9.946, 12.284], [2.218, 5.691, 10.525], [8.745, 7.398, 12.467], [4.368, 3.517, 13.114], [4.399, 2.02, 8.223], [7.486, 9.611, 6.169], [4.097, 1.987, 9.811], [3.472, 4.824, 13.004], [3.139, 0.857, 10.476], [7.21, 9.55, 12.059], [7.993, 0.663, 6.028], [10.472, 0.589, 6.413], [8.596, 8.468, 5.755], [5.697, 9.329, 11.489], [7.411, 6.072, 10.708], [9.773, 7.464, 6.311], [3.448, 8.718, 5.267], [9.188, 4.302, 8.44], [3.277, 0.671, 12.096], [3.411, 1.947, 6.926], [8.759, 5.965, 11.645], [0.634, 7.739, 5.422], [9.23, 2.882, 12.107], [2.069, 1.305, 7.584], [0.138, 10.38, 14.672], [1.436, 7.151, 12.536], [8.682, 8.903, 11.778], [1.094, 6.709, 11.029], [7.325, 3.356, 9.93], [2.666, 6.396, 6.219], [0.243, 10.16, 8.808], [8.974, 8.703, 10.17], [3.38, 3.375, 10.225], [0.9, 4.773, 14.186], [9.349, 5.873, 6.238], [5.73, 9.789, 9.926], [0.266, 0.41, 13.158], [1.042, 8.028, 10.09], [8.902, 1.745, 8.306], [5.491, 1.779, 10.614], [9.834, 4.478, 6.952], [4.9, 5.427, 10.345], [6.579, 2.765, 11.253], [9.782, 2.817, 10.576], [1.863, 9.152, 7.107], [10.144, 7.732, 7.888], [6.03, 9.548, 5.396], [9.42, 3.087, 6.147], [0.948, 4.583, 7.101], [9.185, 1.55, 6.706], [3.348, 5.159, 8.284], [5.918, 6.656, 10.356], [7.209, 9.273, 7.732], [2.166, 7.961, 5.993], [5.748, 3.705, 12.282], [10.317, 8.651, 9.234], [8.871, 4.491, 12.454], [1.078, 0.036, 7.468], [4.611, 9.432, 7.576], [5.838, 8.989, 8.53], [5.655, 7.423, 8.919], [6.672, 4.206, 16.736], [0.385, 6.345, 19.289], [1.933, 4.363, 24.824], [0.818, 2.774, 19.274], [8.385, 7.831, 20.516], [4.372, 0.854, 24.874], [10.246, 0.914, 19.296], [6.431, 2.759, 19.072], [1.968, 2.616, 22.868], [8.032, 8.052, 17.272], [1.932, 0.863, 24.821], [7.185, 7.857, 24.825], [1.156, 0.873, 21.044], [5.81, 4.357, 23.351], [0.562, 4.359, 23.349], [8.478, 6.106, 24.449], [0.716, 4.458, 21.158], [7.532, 2.506, 20.775], [4.008, 7.513, 14.16], [1.948, 6.197, 20.75], [3.24, 4.571, 20.785], [4.375, 4.356, 24.875], [5.809, 0.855, 23.352], [9.623, 0.859, 24.877], [0.46, 0.548, 17.475], [1.97, 9.607, 22.867], [4.025, 7.86, 17.231], [9.626, 4.358, 24.874], [0.248, 9.446, 19.617], [0.778, 7.794, 21.331], [9.941, 2.61, 23.059], [8.922, 2.605, 18.859], [8.77, 5.827, 15.576], [8.476, 9.606, 24.45], [9.946, 9.611, 23.061], [4.693, 2.606, 23.061], [7.256, 9.723, 20.693], [3.789, 2.255, 19.941], [7.22, 6.108, 22.865], [9.944, 6.108, 23.055], [3.176, 9.434, 19.266], [4.787, 3.933, 19.636], [5.971, 7.898, 21.162], [10.043, 4.427, 19.402], [8.475, 2.608, 24.452], [4.695, 9.605, 23.059], [7.221, 9.602, 22.868], [7.184, 4.36, 24.821], [1.934, 7.856, 24.818], [9.526, 8.015, 18.888], [1.971, 6.104, 22.862], [7.466, 6.135, 16.908], [6.852, 0.988, 16.586], [4.695, 6.105, 23.058], [0.559, 0.861, 23.351], [5.981, 9.284, 19.017], [5.6, 6.234, 15.976], [6.047, 4.283, 21.22], [1.924, 9.394, 20.756], [2.138, 2.763, 20.773], [9.626, 7.856, 24.871], [8.744, 0.88, 20.864], [0.562, 7.857, 23.346], [5.813, 7.855, 23.352], [3.226, 6.105, 24.447], [3.225, 2.607, 24.45], [4.375, 7.855, 24.875], [7.212, 6.095, 20.628], [3.226, 9.604, 24.449], [7.218, 2.606, 22.868], [7.182, 0.856, 24.821], [4.456, 7.893, 19.471], [6.192, 0.858, 21.216], [3.298, 7.698, 21.083], [7.62, 2.584, 17.337], [0.498, 4.85, 17.252], [0.415, 8.128, 17.33], [2.334, 6.156, 13.964], [10.246, 1.991, 13.027], [4.835, 3.452, 14.735], [9.065, 2.813, 15.965], [6.981, 9.739, 17.366], [2.998, 9.939, 15.662], [4.498, 10.078, 12.318], [5.732, 6.041, 19.216], [1.675, 6.485, 17.3], [5.806, 9.179, 15.727], [8.546, 4.386, 20.775], [1.901, 7.497, 15.521], [10.089, 4.372, 15.509], [2.913, 6.386, 18.845], [1.06, 9.689, 16.225], [8.456, 10.042, 18.79], [4.256, 3.866, 17.626], [3.107, 5.313, 15.866], [8.441, 5.813, 18.66], [4.764, 4.615, 16.124], [4.146, 8.526, 15.615]]}, "run_times": ["melt and quench of 2 cells with the learned potential PET-MAD, 64 runs (170 atoms): 3,435 to 5,877 s each on 4 vCPUs (AMD EPYC, Intel Xeon).", "r²SCAN relaxation, 128 runs (170 atoms): 149 to 1,060 s each on 16 vCPUs (AMD EPYC, Intel Xeon).", "HSE06 single point, 3 runs (170 atoms): 478 to 799 s each on 16 vCPUs (AMD EPYC, Intel Xeon)."]}